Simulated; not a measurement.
{"formula": "LiAgUCl6", "space_group": "P-31c", "property": "electric field gradients and quadrupole couplings", "method": {"name": "r²SCAN+U (U = 1 eV on uranium)", "program": "dft", "known_error": "In our tests on 74 crystals, none a known magnet or with a U, 83 quadrupole couplings lay typically 10% from the measured ones, but small ones can be far off, and in four salts with nearly degenerate d orbitals Fe's Mössbauer splittings were mostly 1.6 to 3 times too large."}, "notes": ["The gradients are for atoms at rest. Vzz is the tensor's principal value of largest size. A coupling is the size of eQVzz/h, for the isotope's tabulated quadrupole moment Q (Stone, IAEA, INDC(NDS)-0833, 2021).", "Spin–orbit coupling is left out, which can move the gradients at and beside U. In our tests it moved some heavy elements' by next to nothing, and Bi's in Bi₂Se₃ by over half.", "The gradients are those of the magnetic state, whose order, uneven filling of the orbitals or slight distortion can give a site a gradient or an asymmetry that the structure's symmetry forbids. Where it makes a site's atoms differ, the largest is given. An NQR line leaves out the hyperfine field of that order, which would split it.", "The remaining notes are on the crystal's structure and ground state.", "The ground state's moments on uranium are the spins alone, without the orbital moments that spin–orbit coupling brings. The real moments on uranium, and their order, may be quite different, or they may vanish.", "In our tests on UO₂, CeO₂ and CeF₃, the gap in r²SCAN+U was about 1 to 3 eV too narrow (against the measured gaps in Chen and Kaltsoyannis, J. Phys. Chem. C 126, 11426, 2022; Lukens et al., Chemical Science, 2023; and Itoh et al., Journal of Luminescence, 2009).", "With spin–orbit coupling a gap in r²SCAN+U is usually too narrow, so it needn't be nearer the real one than the gap without.", "r²SCAN+U can choose the wrong magnetic order, or give one to a crystal that really has none."], "caution": "Some of these results are doubtful; see the notes after them.", "values": {"sites": {"Li": {"Vzz_1e21_V_per_m2": -0.015, "asymmetry": 0.0, "isotope": "7Li", "quadrupole_coupling_size_MHz": 0.015, "highest_NQR_line_MHz": 0.007}, "Ag": {"Vzz_1e21_V_per_m2": -0.28, "asymmetry": 0.0}, "U": {"Vzz_1e21_V_per_m2": null}, "Cl": {"Vzz_1e21_V_per_m2": -5.12, "asymmetry": 0.99, "isotope": "35Cl", "quadrupole_coupling_size_MHz": 10.1, "highest_NQR_line_MHz": 5.82}}}, "structure": {"cell": {"a": 6.586, "c": 12.172}, "sites": [["Li", "2c", "1/3", "2/3", 0.25], ["Ag", "2b", 0, 0, 0], ["U", "2d", "2/3", "1/3", 0.25], ["Cl", "12i", 0.0059, 0.35, 0.1279]], "relaxed_in": "r²SCAN+U (U = 1 eV on uranium)", "starting_structure": "a calculated one from the Alexandria database"}, "ground_state": {"method": "r²SCAN+U", "program": "dft", "energy_above_hull_meV_per_atom": 4, "magnetic_order": "ferromagnetic", "kind_of_order_is_decided_in_this_method": false}, "notes_on_the_results": {"notes": ["In 10²¹ V/m², Vzz comes out as +13.7 (asymmetry 0.00) at U. That isn't given as a value, since the f shell may be partly filled, and this calculation can't be relied on for which of its orbitals are filled.", "By Löwdin's projections, Cl's p orbital along the axis of Vzz holds 1.86 electrons, and the two across it 1.79 each on average. These counts move charge from anions to cations, so they compare only between sites with like neighbours, and to about 0.03 electron. In our tests an imbalance of under 0.2 electron followed the gradient poorly.", "Where the asymmetry is near 1, Vzz's sign and axis say little.", "The remaining notes are on the crystal's structure and ground state.", "The magnetic order is undecided, since the lowest states are too close to rank with confidence.", "The gap depends on the order: in r²SCAN+U and on the same k-points, another state, with opposed spins and no net moment, has a gap that is 0.08 eV wider.", "The electrons with a U may settle in several states, and this is the lowest that a search found in this cell."]}, "run_times": {"this_property": ["r²SCAN+U single point with electric field gradients (18 atoms, 108 k-points, spin-polarised): 37 s on 16 vCPUs (Intel Xeon).", "r²SCAN+U single point (18 atoms, 108 k-points, spin-polarised): 24 s on 16 vCPUs (Intel Xeon).", "Together these used 16 vCPU-minutes."]}}